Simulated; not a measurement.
{"formula": "ScMgFe4", "space_group": "F-43m", "property": "magnetic moments under pressure", "method": {"name": "r²SCAN, from cells of slightly less and more volume with the shape and atoms relaxed, at 0 K", "program": "dft", "known_error": "In our tests of r²SCAN on three strongly magnetic metals, the net moment's fall with pressure was within 12% of the measured one in two of them, but three times too small in YFe₂, and in 29 crystals whose d ln m/d ln V was 1 or more, another meta-GGA found no magnetic order in half, and typically differed by a factor of two in the rest."}, "notes": ["The remaining notes are on the crystal's structure and ground state.", "r²SCAN puts the magnetic metals Cr, Fe and Co too low in energy beside many of their compounds, so one that has been made can seem unstable, most of all where that element is among its competing phases.", "r²SCAN can give a metal moments that are too large, or that the real one lacks, and can choose the wrong order."], "structure": {"cell": {"a": 7.06}, "sites": [["Sc", "4a", 0, 0, 0], ["Mg", "4c", 0.25, 0.25, 0.25], ["Fe", "16e", 0.6261, 0.6261, 0.6261]], "relaxed_in": "r²SCAN", "starting_structure": "a calculated one, made by putting other elements into a structure from the Materials Project or the Crystallography Open Database and relaxing it with the learned potential PET-OMat"}, "values": {"log_moment_slope_with_log_volume": 0.81, "hydrostatic_bulk_modulus_GPa": 100.0}, "ground_state": {"method": "r²SCAN", "program": "dft", "energy_above_hull_meV_per_atom": 75, "magnetic_order": "ferrimagnetic"}, "notes_on_the_results": {"notes": ["With 2% less and more volume (steps of 0.02 in ln V), and the shape and atoms relaxed, in the same magnetic order, the pressure changes by +2.06 and −1.94 GPa, which is a bulk modulus of 100 GPa.", "The integral of the spin density's size, which is 2.07 μB per atom, changes by −1.68% when squeezed and by +1.58% when stretched, so d ln m/d ln V is 0.81. The net moment changes by −0.133 and +0.117 μB per formula unit."]}, "run_times": {"this_property": ["r²SCAN relaxation in a fixed cell, 3 runs (6 atoms, 1,024 k-points, spin-polarised, 3 steps): 10 to 14 s each on 16 vCPUs (AMD EPYC), summing to 35 s."]}}